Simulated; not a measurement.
{"formula": "C10H10Cl2", "space_group": "P2_1", "property": "spin–orbit splittings at the band edges", "method": {"name": "r²SCAN with spin–orbit coupling", "program": "dft", "known_error": "In our tests on 11 semiconductors with no atom heavier than tellurium, r²SCAN's split-off energies were typically 5% under the measured ones (in Carrier and Wei, arXiv:cond-mat/0403409), while its gaps are usually too narrow, and its spin splittings have had only one test against measurement (Sakano et al., arXiv:1205.3005)."}, "notes": ["The bands, and so the gap, were made self-consistent with spin–orbit coupling, with no atom moved.", "Coordinates of k are in the reciprocal axes of the conventional cell.", "The remaining notes are on the crystal's structure and ground state.", "In a crystal of molecules, the gap in r²SCAN+rVV10 was typically 35 to 45% narrower than by G₀W₀ in our tests."], "structure": {"cell": {"a": 7.267, "b": 7.596, "c": 8.024, "beta": 101.48}, "sites": [["C", "2a", 0.0016, 0, 0.0685], ["C", "2a", 0.0402, 0.5593, 0.762], ["C", "2a", 0.1311, 0.0461, 0.3795], ["C", "2a", 0.1804, 0.076, 0.0323], ["C", "2a", 0.212, 0.0755, 0.8662], ["C", "2a", 0.2956, 0.1517, 0.342], ["C", "2a", 0.3207, 0.1431, 0.1619], ["C", "2a", 0.3776, 0.1403, 0.8291], ["C", "2a", 0.4878, 0.2069, 0.124], ["C", "2a", 0.4832, 0.7064, 0.0413], ["H", "2a", 0.0123, 0.8561, 0.0688], ["H", "2a", 0.0819, 0.6983, 0.7682], ["H", "2a", 0.1162, 0.5314, 0.0349], ["H", "2a", 0.0999, 0.0838, 0.5016], ["H", "2a", 0.1025, 0.0238, 0.766], ["H", "2a", 0.156, 0.4839, 0.7297], ["H", "2a", 0.3546, 0.7585, 0.0704], ["H", "2a", 0.4002, 0.1394, 0.6997], ["H", "2a", 0.4254, 0.1191, 0.4303], ["H", "2a", 0.4064, 0.76, 0.7737], ["Cl", "2a", 0.21, 0.8175, 0.4077], ["Cl", "2a", 0.2528, 0.3831, 0.3971]], "relaxed_in": "r²SCAN+rVV10", "starting_structure": "a measured one from the Crystallography Open Database"}, "values": {"r²SCAN_gap_without_the_coupling_eV": 3.86, "r²SCAN_gap_with_the_coupling_eV": 3.85, "valence_top_at": "Γ", "conduction_bottom_at": "near k = (0, 0.48, 0.5)", "valence_spin_splitting_meV": 0, "valence_spin_splitting_coefficient_α_eV_Å": "under 0.05", "conduction_spin_splitting_meV": 1}, "ground_state": {"method": "r²SCAN+rVV10", "program": "dft", "energy_above_hull_meV_per_atom": 111, "magnetic_order": "none"}, "notes_on_the_results": {"notes": ["Without the coupling, neither edge is a threefold level that lies clear of the other bands, so no split-off energy is given.", "Spins at the valence edge: the band's two branches lie within 1 meV of each other. Near Γ they have no splitting that is linear in k, or one with a coefficient under 0.05 eV Å.", "Spins at the conduction edge: the band's two branches lie within 1 meV of each other. The edge lies 0.017 Å⁻¹ from the zone-boundary point k = (0, 0.5, 0.5), where time reversal makes them meet, and 2.4 meV lower than the band there. That is more than the splitting, so the edge has been moved by something else, and no linear coefficient describes it."]}, "run_times": {"this_property": ["r²SCAN single point (44 atoms, 24 k-points): 16 s on 4 vCPUs (AMD EPYC).", "r²SCAN single point (44 atoms, 90 k-points): 15 s on 16 vCPUs (AMD EPYC).", "r²SCAN single point with band energies, 3 runs (44 atoms, 24 k-points): from 13 s (bands at 25 k-points) to 24 s (bands at 73 k-points) on 16 vCPUs (AMD EPYC), summing to 51 s.", "r²SCAN+SOC single point with band energies (44 atoms, 24 k-points, with a search for the band edges over many further k-points): 2.0 min on 16 vCPUs (AMD EPYC).", "Together these used 51 vCPU-minutes."]}}